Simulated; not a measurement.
{"formula": "W5Mn", "space_group": "Cmmm", "property": "electric field gradients and quadrupole couplings", "method": {"name": "r²SCAN", "program": "dft", "known_error": "In our tests on 74 crystals, none a known magnet or with a U, 83 quadrupole couplings lay typically 10% from the measured ones, but small ones can be far off, and in four salts with nearly degenerate d orbitals Fe's Mössbauer splittings were mostly 1.6 to 3 times too large."}, "notes": ["The gradients are for atoms at rest. Vzz is the tensor's principal value of largest size. A coupling is the size of eQVzz/h, for the isotope's tabulated quadrupole moment Q (Stone, IAEA, INDC(NDS)-0833, 2021). A site's number counts its element's sites in the structure's order.", "Spin–orbit coupling is left out, which can move the gradients at and beside W. In our tests it moved some heavy elements' by next to nothing, and Bi's in Bi₂Se₃ by over half.", "We haven't compared a gradient at W1, W2 and W3 with measurement, so the known error doesn't cover it.", "The gradients are those of the magnetic state, whose order, uneven filling of the orbitals or slight distortion can give a site a gradient or an asymmetry that the structure's symmetry forbids. Where it makes a site's atoms differ, the largest is given. An NQR line leaves out the hyperfine field of that order, which would split it.", "The remaining notes are on the crystal's structure and ground state.", "r²SCAN can give a metal moments that are too large, or that the real one lacks, and can choose the wrong order."], "caution": "Some of these results are doubtful; see the notes after them.", "structure": {"cell": {"a": 4.422, "b": 13.242, "c": 3.157}, "sites": [["W", "2a", 0, 0, 0], ["W", "4i", 0, 0.3346, 0], ["W", "4j", 0, 0.1645, 0.5], ["Mn", "2c", 0.5, 0, 0.5]], "relaxed_in": "r²SCAN", "starting_structure": "a calculated one from the Alexandria database"}, "values": {"sites": {"W1": {"Vzz_1e21_V_per_m2": 9.16, "asymmetry": 0.63}, "W2": {"Vzz_1e21_V_per_m2": -4.02, "asymmetry": 0.83}, "W3": {"Vzz_1e21_V_per_m2": 2.0, "asymmetry": 0.38}, "Mn": {"Vzz_1e21_V_per_m2": 0.03}}}, "ground_state": {"method": "r²SCAN", "program": "dft", "energy_above_hull_meV_per_atom": 106, "magnetic_order": "ferromagnetic"}, "notes_on_the_results": {"notes": ["At Mn, a coarser mesh of k-points changes the gradient by 123%.", "By Löwdin's projections, Mn's d orbitals hold 5.70 electrons, and dxy + dx²−y² − (dxz + dyz)/2 − dz² is 0.00, with z along the axis of Vzz. These counts move charge from anions to cations, so they compare only between sites with like neighbours, and to about 0.03 electron. A positive imbalance makes Vzz more positive, but uneven p orbitals, which aren't counted, often outweigh it.", "At W1, W2 and W3, a coarser mesh of k-points may change the gradient by up to a quarter, or by 0.04 × 10²¹ V/m² where it is small.", "At Mn the asymmetry comes out as 0.39, with Vzz along c, and 55Mn's coupling and highest NQR line as 0.202 and 0.059 MHz. Only Vzz is given as a value, and it shows only that the gradient is near zero, since in a metal so small a one may be mostly the k-mesh's noise.", "Where the asymmetry is near 1, Vzz's sign and axis say little."]}, "run_times": {"this_property": ["r²SCAN single point with electric field gradients, 2 runs (6 atoms, spin-polarised): 43 s (1,950 k-points) and 87 s (4,160 k-points) on 16 vCPUs (Intel Xeon).", "r²SCAN single point (6 atoms, 972 k-points, spin-polarised): 54 s on 4 vCPUs (AMD EPYC).", "Together these used 38 vCPU-minutes."]}}